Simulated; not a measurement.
{"formula": "C4H12F3FeN2O4S", "space_group": "P-1", "property": "Bader charges", "method": {"name": "r²SCAN+rVV10, with Bader's analysis of the density", "program": "our DFT code", "known_error": "In our tests on over 100 crystals, our DFT code's and VASP's mean charges of an element differed by 0.01 e in the median, and by about 0.3 e at most, in perchlorates, where our DFT code's match a calculation with all the electrons."}, "notes": ["Sites are numbered by element in the order of the structure's list, and are given only where an element's atoms differ by 0.05 e or more.", "A Bader charge is not an oxidation state: in a salt it's usually smaller, and in an alloy it also counts how the atoms share the space.", "Our own script averages the atoms' charges, and gives any maximum of the density on a bond between two like atoms of a non-metal or metalloid to those atoms.", "The remaining notes are on the crystal's structure and ground state.", "Without a U, the gap in r²SCAN+rVV10 of a compound with moments on an open d shell can be several times too narrow.", "r²SCAN+rVV10 can choose the wrong magnetic order, or give one to a crystal that really has none."], "structure": {"cell": {"a": 7.308, "b": 8.35, "c": 8.479, "alpha": 70.79, "beta": 73.2, "gamma": 69.27}, "sites": [["N", "2i", 0.0776, 0.1496, 0.4329], ["N", "2i", 0.3009, 0.5149, 0.9928], ["H", "2i", 0.0882, 0.1761, 0.3033], ["H", "2i", 0.137, 0.8452, 0.3425], ["H", "2i", 0.1319, 0.2374, 0.4556], ["H", "2i", 0.1581, 0.5939, 0.9824], ["H", "2i", 0.2217, 0.6977, 0.5288], ["H", "2i", 0.2103, 0.9527, 0.6265], ["H", "2i", 0.2484, 0.4578, 0.2593], ["H", "2i", 0.3074, 0.3871, 1.0011], ["H", "2i", 0.3178, 0.6542, 0.1499], ["H", "2i", 0.3589, 0.9606, 0.4167], ["H", "2i", 0.402, 0.5732, 0.7281], ["H", "2i", 0.4102, 0.7243, 0.8311], ["Fe", "1a", 0, 0, 0], ["Fe", "1d", 0.5, 0, 0], ["C", "2i", 0.1339, 0.8309, 0.4754], ["C", "2i", 0.2103, 0.968, 0.4942], ["C", "2i", 0.3476, 0.5168, 0.1518], ["C", "2i", 0.4386, 0.5854, 0.8382], ["O", "2i", 0.0916, 0.1658, 0.7845], ["O", "2i", 0.1095, 0.4509, 0.7845], ["O", "2i", 0.2747, 0.3258, 0.5397], ["O", "2i", 0.4054, 0.1983, 0.7985], ["S", "2i", 0.2187, 0.2907, 0.7256], ["F", "2i", 0.0461, 0.8323, 0.876], ["F", "2i", 0.2726, 0.9109, 0.0417], ["F", "2i", 0.3543, 0.1572, 0.14]], "relaxed_in": "r²SCAN+rVV10", "starting_structure": "a measured one from the Crystallography Open Database"}, "values": {"mean_charges_e": {"N": -1.1, "H": 0.24, "Fe": 2.05, "C": 0.28, "O": -1.41, "S": 4.06, "F": -0.75}, "charges_of_unlike_sites_e": {"H1": 0.51, "H2": 0.1, "H3": 0.51, "H4": 0.52, "H5": 0.09, "H6": 0.11, "H7": 0.11, "H8": 0.5, "H9": 0.11, "H10": 0.12, "H11": 0.08, "H12": 0.1}, "mean_basin_volumes_Å3": {"N": 10.0, "H": 4.4, "Fe": 7.3, "C": 7.9, "O": 16.3, "S": 3.6, "F": 13.8}}, "ground_state": {"method": "r²SCAN+rVV10", "program": "our DFT code", "energy_above_hull_meV_per_atom": 128, "magnetic_order": "ferrimagnetic"}, "notes_on_the_results": {"notes": ["The remaining notes are on the crystal's structure and ground state.", "Its opposed Fe moments are equal, as in an antiferromagnet, and it counts as ferrimagnetic only because no symmetry relates their sites."]}, "run_times": {"this_property": ["Our DFT code, r²SCAN+rVV10 single point with Bader charges (54 atoms, 100 k-points, spin-polarised): 1.9 min on 16 vCPUs (AMD EPYC)."]}}